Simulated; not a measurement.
{"formula": "La2Mg3Ag4", "space_group": "Cmce", "property": "plasma frequency and Fermi velocity", "method": {"name": "r²SCAN", "program": "The DFT code and BoltzTraP2 26.3.1", "known_error": "In our tests on 28 metals, its plasma frequencies missed the measured ones by 13% in the median and were mostly too high, most of all in the magnets Fe and FeSn, at 1.7 and 2.6 times the measured."}, "notes": ["BoltzTraP2 interpolated the bands from 1575 irreducible k-points. The sums over the Fermi surface are at 300 K, without spin–orbit coupling. The plasma frequency is Drude's, unscreened. All electrons are taken to have one mean free path λ, which isn't calculated. Correlations that make electrons heavier are left out."], "values": {"plasma_frequency_eV": 2.71, "rms_fermi_velocity_1e5_m_per_s": 3.01, "resistivity_times_mean_free_path_1e-16_ohm_m2": 22.2, "lowest_plasma_frequency_eV": 2.46, "highest_plasma_frequency_eV": 2.89, "resistivity_times_mean_free_path_along_best_axis_1e-16_ohm_m2": 19.8, "resistivity_times_mean_free_path_along_worst_axis_1e-16_ohm_m2": 25.5}, "structure": {"cell": {"a": 6.24, "b": 17.025, "c": 7.928}, "sites": [["La", "8f", 0, 0.1067, 0.4111], ["Mg", "4a", 0, 0, 0], ["Mg", "8e", 0.25, 0.2704, 0.25], ["Ag", "8e", 0.25, 0.4368, 0.25], ["Ag", "8f", 0, 0.1718, 0.0197]], "relaxed_in": "r²SCAN", "starting_structure": "a calculated one from the Alexandria database"}, "ground_state": {"method": "r²SCAN", "program": "dft", "energy_above_hull_meV_per_atom": 62, "magnetic_order": "none"}, "notes_on_the_results": {"notes": ["The plasma frequency is 2.89 eV along c, 2.75 along b and 2.46 along a, with a root mean square of 2.71. On their own k-mesh, these sums have 0.72 states per eV and atom at the Fermi level.", "The resistivity times λ is 19.8 × 10⁻¹⁶ Ω m² along c, 22.0 along b and 25.5 along a, with a harmonic mean of 22.2."]}, "run_times": {"this_property": ["r²SCAN single point with band energies, 10 runs (18 atoms, 120 k-points): from 17 s (bands at 42 k-points) to 74 s (bands at 788 k-points) on 16 vCPUs, summing to 7.0 min.", "BoltzTraP2, band interpolation and Boltzmann transport, 5 runs (18 atoms, 9 bands): from 3 s (42 irreducible k-points) to 12 s (1,575 irreducible k-points) on 4 vCPUs, summing to 26 s.", "Together these used 1.9 vCPU-hours."]}}